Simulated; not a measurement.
{"formula": "Mn3PdS6", "space_group": "R-3", "property": "plasma frequency and Fermi velocity", "method": {"name": "r²SCAN", "program": "The DFT code and BoltzTraP2 26.3.1", "known_error": "In our tests on 28 metals, its plasma frequencies missed the measured ones by 13% in the median and were mostly too high, most of all in the magnets Fe and FeSn, at 1.7 and 2.6 times the measured."}, "notes": ["BoltzTraP2 interpolated the bands from 892 irreducible k-points. The sums over the Fermi surface are at 300 K, without spin–orbit coupling. The plasma frequency is Drude's, unscreened. All electrons are taken to have one mean free path λ, which isn't calculated. Correlations that make electrons heavier are left out.", "These are the figures of the magnetic order that is given, and can change much with that order.", "The remaining notes are on the crystal's structure and ground state.", "Without a U, r²SCAN can turn an insulating sulfide or selenide with moments into a metal, as r²SCAN did GaV₄S₈ in our tests, though most such metals had no gap in HSE06 either.", "r²SCAN can give a metal moments that are too large, or that the real one lacks, and can choose the wrong order."], "caution": "Some of these results are doubtful; see the notes after them.", "values": {"plasma_frequency_eV": 1.47, "rms_fermi_velocity_1e5_m_per_s": 2.62, "resistivity_times_mean_free_path_1e-16_ohm_m2": 62.8, "lowest_plasma_frequency_eV": 0.81, "highest_plasma_frequency_eV": 1.71, "resistivity_times_mean_free_path_along_best_axis_1e-16_ohm_m2": 47.1, "resistivity_times_mean_free_path_along_worst_axis_1e-16_ohm_m2": 189}, "structure": {"cell": {"a": 5.977, "c": 17.422}, "sites": [["Mn", "3a", 0, 0, 0], ["Mn", "6c", 0, 0, 0.3292], ["Pd", "3b", 0, 0, 0.5], ["S", "18f", -0.0064, 0.3351, 0.7427]], "relaxed_in": "r²SCAN", "starting_structure": "a calculated one from the Alexandria database"}, "ground_state": {"method": "r²SCAN", "program": "dft", "energy_above_hull_meV_per_atom": 57, "magnetic_order": "antiferromagnetic"}, "notes_on_the_results": {"notes": ["The plasma frequency is 1.71 eV in the ab plane and 0.81 along c, with a root mean square of 1.47. On their own k-mesh, these sums have 0.22 states per eV and atom at the Fermi level.", "The resistivity times λ is 47.1 × 10⁻¹⁶ Ω m² in the ab plane and 189 along c, with a harmonic mean of 62.8.", "In this method it has few carriers, whose number rests on a slight overlap of the bands, so these figures are only rough."]}, "run_times": {"this_property": ["r²SCAN single point with band energies, 8 runs (20 atoms, 324 k-points, spin-polarised): from 32 s (bands at 46 k-points) to 1.9 min (bands at 446 k-points) on 16 vCPUs (AMD EPYC), summing to 11 min.", "BoltzTraP2, band interpolation and Boltzmann transport, 4 runs (20 atoms, 12 bands): from 4 s (336 irreducible k-points) to 7 s (892 irreducible k-points) on 4 vCPUs (AMD EPYC), summing to 22 s.", "Together these used 3.0 vCPU-hours."]}}